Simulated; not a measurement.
{"formula": "LiCu(SO4)F", "space_group": "C2/c", "property": "infrared spectrum", "method": {"name": "r²SCAN, from the harmonic vibrations at Γ and the Born charges, with those charges from Berry phases, and with the electronic permittivity in HSE06", "program": "dft", "known_error": "In our tests of r²SCAN on 200 measured infrared and Raman lines of 41 crystals, half of the frequencies were within 1.6% and nine in ten within 7%, soft ones worst, but no intensity was compared with a measurement; none of those tests was on a magnet."}, "notes": ["In our tests HSE06's electronic permittivity was 5% below the measured one in MnO, and 7 to 25% below PBEsol+U's in four oxides.", "By symmetry, the optical modes are 24Ag + 24Bg, seen in Raman spectra alone; and 23Au + 22Bu, seen in infrared spectra alone.", "Only a few kinds of bond are examined in naming a mode's motion, so it may also stretch others.", "The magnetic order has less symmetry than the atoms, and the modes are averaged over its domains, so any splitting that it causes is left out.", "The lines are at their harmonic, transverse frequencies. Stability away from Γ wasn't calculated. Intensities are areas, averaged over directions and for a mole of the formula as it's written. A relative one has the largest as 100, and is null where symmetry forbids the line. Brackets give the direction of the field that is absorbed. Only the main shares of the kinetic energy are given.", "The remaining notes are on the crystal's structure and ground state.", "r²SCAN can choose the wrong magnetic order, or give one to a crystal that really has none."], "caution": "Some of these results are doubtful; see the notes after them.", "values": {"infrared_active_lines": 45, "strongest_line_cm-1": 1047, "its_intensity_km_per_mol": 919, "total_intensity_km_per_mol": 4602, "highest_polar_longitudinal_frequency_cm-1": 1257, "lines": [{"frequency_cm-1": 62, "symmetry": "Bg", "relative_intensity": null, "raman_active": true, "kinetic_energy": "Cu 44%, O 29%"}, {"frequency_cm-1": 63, "symmetry": "Ag", "relative_intensity": null, "raman_active": true, "kinetic_energy": "Cu 40%, O 35%, S 17%"}, {"frequency_cm-1": 88, "symmetry": "Bu (⊥ b)", "relative_intensity": 5, "raman_active": false, "kinetic_energy": "O 55%, Cu 24%"}, {"frequency_cm-1": 88, "symmetry": "Au (∥ b)", "relative_intensity": 0, "raman_active": false, "kinetic_energy": "O 66%, S 20%", "motion": "shifts SO₄ groups"}, {"frequency_cm-1": 92, "symmetry": "Bg", "relative_intensity": null, "raman_active": true, "kinetic_energy": "Cu 63%, O 22%"}, {"frequency_cm-1": 93, "symmetry": "Ag", "relative_intensity": null, "raman_active": true, "kinetic_energy": "Cu 56%, O 40%"}, {"frequency_cm-1": 96, "symmetry": "Bu (⊥ b)", "relative_intensity": 3, "raman_active": false, "kinetic_energy": "Cu 44%, O 41%"}, {"frequency_cm-1": 103, "symmetry": "Au (∥ b)", "relative_intensity": 2, "raman_active": false, "kinetic_energy": "Cu 63%, O 21%"}, {"frequency_cm-1": 106, "symmetry": "Bg", "relative_intensity": null, "raman_active": true, "kinetic_energy": "O 66%, Cu 30%", "motion": "turns SO₄ groups"}, {"frequency_cm-1": 122, "symmetry": "Bu (⊥ b)", "relative_intensity": 4, "raman_active": false, "kinetic_energy": "Cu 36%, O 29%, F 26%"}, {"frequency_cm-1": 125, "symmetry": "Au (∥ b)", "relative_intensity": 0, "raman_active": false, "kinetic_energy": "O 61%, F 16%, Cu 15%"}, {"frequency_cm-1": 130, "symmetry": "Bg", "relative_intensity": null, "raman_active": true, "kinetic_energy": "O 47%, Cu 20%"}, {"frequency_cm-1": 136, "symmetry": "Ag", "relative_intensity": null, "raman_active": true, "kinetic_energy": "O 45%, Cu 28%"}, {"frequency_cm-1": 137, "symmetry": "Bu (⊥ b)", "relative_intensity": 0, "raman_active": false, "kinetic_energy": "O 49%, F 32%"}, {"frequency_cm-1": 143, "symmetry": "Ag", "relative_intensity": null, "raman_active": true, "kinetic_energy": "O 66%"}, {"frequency_cm-1": 149, "symmetry": "Bu (⊥ b)", "relative_intensity": 1, "raman_active": false, "kinetic_energy": "O 73%"}, {"frequency_cm-1": 151, "symmetry": "Bg", "relative_intensity": null, "raman_active": true, "kinetic_energy": "O 69%, Cu 17%", "motion": "turns SO₄ groups"}, {"frequency_cm-1": 156, "symmetry": "Bg", "relative_intensity": null, "raman_active": true, "kinetic_energy": "O 75%, Cu 17%", "motion": "turns SO₄ groups"}, {"frequency_cm-1": 156, "symmetry": "Bu (⊥ b)", "relative_intensity": 4, "raman_active": false, "kinetic_energy": "Li 57%, O 18%, Cu 15%"}, {"frequency_cm-1": 157, "symmetry": "Au (∥ b)", "relative_intensity": 0, "raman_active": false, "kinetic_energy": "O 74%"}, {"frequency_cm-1": 163, "symmetry": "Bg", "relative_intensity": null, "raman_active": true, "kinetic_energy": "O 43%, F 24%, S 21%", "motion": "shifts SO₄ groups"}, {"frequency_cm-1": 165, "symmetry": "Ag", "relative_intensity": null, "raman_active": true, "kinetic_energy": "O 60%, S 30%", "motion": "shifts SO₄ groups"}, {"frequency_cm-1": 166, "symmetry": "Au (∥ b)", "relative_intensity": 0, "raman_active": false, "kinetic_energy": "Cu 39%, Li 29%, O 17%"}, {"frequency_cm-1": 182, "symmetry": "Bg", "relative_intensity": null, "raman_active": true, "kinetic_energy": "F 58%, O 17%"}, {"frequency_cm-1": 186, "symmetry": "Ag", "relative_intensity": null, "raman_active": true, "kinetic_energy": "Cu 48%, F 18%, O 15%"}, {"frequency_cm-1": 187, "symmetry": "Au (∥ b)", "relative_intensity": 5, "raman_active": false, "kinetic_energy": "Li 49%, Cu 24%, F 16%"}, {"frequency_cm-1": 190, "symmetry": "Bu (⊥ b)", "relative_intensity": 0, "raman_active": false, "kinetic_energy": "O 42%, F 34%"}, {"frequency_cm-1": 194, "symmetry": "Ag", "relative_intensity": null, "raman_active": true, "kinetic_energy": "O 71%, Cu 19%", "motion": "turns SO₄ groups"}, {"frequency_cm-1": 198, "symmetry": "Au (∥ b)", "relative_intensity": 13, "raman_active": false, "kinetic_energy": "O 62%, Cu 18%"}, {"frequency_cm-1": 210, "symmetry": "Au (∥ b)", "relative_intensity": 0, "raman_active": false, "kinetic_energy": "F 48%, O 28%"}, {"frequency_cm-1": 217, "symmetry": "Ag", "relative_intensity": null, "raman_active": true, "kinetic_energy": "Li 39%, O 27%, F 21%"}, {"frequency_cm-1": 221, "symmetry": "Ag", "relative_intensity": null, "raman_active": true, "kinetic_energy": "F 62%, O 19%"}, {"frequency_cm-1": 224, "symmetry": "Bg", "relative_intensity": null, "raman_active": true, "kinetic_energy": "Li 44%, F 29%, O 18%"}, {"frequency_cm-1": 239, "symmetry": "Au (∥ b)", "relative_intensity": 2, "raman_active": false, "kinetic_energy": "F 68%"}, {"frequency_cm-1": 241, "symmetry": "Bu (⊥ b)", "relative_intensity": 0, "raman_active": false, "kinetic_energy": "F 70%, O 21%"}, {"frequency_cm-1": 243, "symmetry": "Bg", "relative_intensity": null, "raman_active": true, "kinetic_energy": "F 54%, Li 26%"}, {"frequency_cm-1": 246, "symmetry": "Ag", "relative_intensity": null, "raman_active": true, "kinetic_energy": "F 56%, Li 26%"}, {"frequency_cm-1": 250, "symmetry": "Au (∥ b)", "relative_intensity": 0, "raman_active": false, "kinetic_energy": "O 48%, F 31%, S 17%"}, {"frequency_cm-1": 266, "symmetry": "Bu (⊥ b)", "relative_intensity": 16, "raman_active": false, "kinetic_energy": "O 38%, Li 26%"}, {"frequency_cm-1": 275, "symmetry": "Bg", "relative_intensity": null, "raman_active": true, "kinetic_energy": "O 35%, Li 27%, Cu 21%"}, {"frequency_cm-1": 277, "symmetry": "Ag", "relative_intensity": null, "raman_active": true, "kinetic_energy": "Li 52%, O 24%"}, {"frequency_cm-1": 281, "symmetry": "Ag", "relative_intensity": null, "raman_active": true, "kinetic_energy": "O 40%, Li 39%"}, {"frequency_cm-1": 298, "symmetry": "Bu (⊥ b)", "relative_intensity": 30, "raman_active": false, "kinetic_energy": "Li 75%"}, {"frequency_cm-1": 309, "symmetry": "Bg", "relative_intensity": null, "raman_active": true, "kinetic_energy": "Li 76%"}, {"frequency_cm-1": 329, "symmetry": "Au (∥ b)", "relative_intensity": 0, "raman_active": false, "kinetic_energy": "Li 66%, O 17%"}, {"frequency_cm-1": 359, "symmetry": "Bu (⊥ b)", "relative_intensity": 5, "raman_active": false, "kinetic_energy": "Li 49%, Cu 22%, O 18%"}, {"frequency_cm-1": 375, "symmetry": "Au (∥ b)", "relative_intensity": 21, "raman_active": false, "kinetic_energy": "O 61%, Cu 32%", "motion": "stretches Cu–O"}, {"frequency_cm-1": 380, "symmetry": "Ag", "relative_intensity": null, "raman_active": true, "kinetic_energy": "O 65%, Cu 28%", "motion": "stretches Cu–O"}, {"frequency_cm-1": 389, "symmetry": "Bg", "relative_intensity": null, "raman_active": true, "kinetic_energy": "O 62%, Cu 26%", "motion": "stretches Cu–O"}, {"frequency_cm-1": 391, "symmetry": "Ag", "relative_intensity": null, "raman_active": true, "kinetic_energy": "Li 80%"}, {"frequency_cm-1": 392, "symmetry": "Bg", "relative_intensity": null, "raman_active": true, "kinetic_energy": "Li 79%"}, {"frequency_cm-1": 392, "symmetry": "Au (∥ b)", "relative_intensity": 0, "raman_active": false, "kinetic_energy": "Li 58%, F 22%"}, {"frequency_cm-1": 394, "symmetry": "Bu (⊥ b)", "relative_intensity": 3, "raman_active": false, "kinetic_energy": "O 46%, Cu 28%, Li 21%", "motion": "stretches Cu–O"}, {"frequency_cm-1": 419, "symmetry": "Bu (⊥ b)", "relative_intensity": 0, "raman_active": false, "kinetic_energy": "O 94%", "motion": "bends SO₄ groups"}, {"frequency_cm-1": 424, "symmetry": "Bg", "relative_intensity": null, "raman_active": true, "kinetic_energy": "O 94%", "motion": "bends SO₄ groups"}, {"frequency_cm-1": 427, "symmetry": "Au (∥ b)", "relative_intensity": 1, "raman_active": false, "kinetic_energy": "O 91%", "motion": "bends SO₄ groups"}, {"frequency_cm-1": 436, "symmetry": "Ag", "relative_intensity": null, "raman_active": true, "kinetic_energy": "O 84%", "motion": "bends SO₄ groups"}, {"frequency_cm-1": 464, "symmetry": "Bu (⊥ b)", "relative_intensity": 42, "raman_active": false, "kinetic_energy": "F 73%", "motion": "stretches Cu–F"}, {"frequency_cm-1": 474, "symmetry": "Au (∥ b)", "relative_intensity": 0, "raman_active": false, "kinetic_energy": "O 48%, F 32%, Li 16%"}, {"frequency_cm-1": 480, "symmetry": "Ag", "relative_intensity": null, "raman_active": true, "kinetic_energy": "O 66%, F 30%", "motion": "bends SO₄ groups"}, {"frequency_cm-1": 495, "symmetry": "Bg", "relative_intensity": null, "raman_active": true, "kinetic_energy": "F 79%", "motion": "stretches Cu–F"}, {"frequency_cm-1": 503, "symmetry": "Bg", "relative_intensity": null, "raman_active": true, "kinetic_energy": "O 95%", "motion": "bends SO₄ groups"}, {"frequency_cm-1": 504, "symmetry": "Au (∥ b)", "relative_intensity": 2, "raman_active": false, "kinetic_energy": "O 50%, F 29%"}, {"frequency_cm-1": 504, "symmetry": "Ag", "relative_intensity": null, "raman_active": true, "kinetic_energy": "F 54%, O 34%", "motion": "stretches Cu–F"}, {"frequency_cm-1": 510, "symmetry": "Bu (⊥ b)", "relative_intensity": 2, "raman_active": false, "kinetic_energy": "O 97%", "motion": "bends SO₄ groups"}, {"frequency_cm-1": 591, "symmetry": "Au (∥ b)", "relative_intensity": 6, "raman_active": false, "kinetic_energy": "O 72%, S 26%", "motion": "bends SO₄ groups"}, {"frequency_cm-1": 592, "symmetry": "Ag", "relative_intensity": null, "raman_active": true, "kinetic_energy": "O 70%, S 27%", "motion": "bends SO₄ groups"}, {"frequency_cm-1": 600, "symmetry": "Bu (⊥ b)", "relative_intensity": 2, "raman_active": false, "kinetic_energy": "O 72%, S 26%", "motion": "bends SO₄ groups"}, {"frequency_cm-1": 602, "symmetry": "Bg", "relative_intensity": null, "raman_active": true, "kinetic_energy": "O 71%, S 27%", "motion": "bends SO₄ groups"}, {"frequency_cm-1": 613, "symmetry": "Bg", "relative_intensity": null, "raman_active": true, "kinetic_energy": "O 73%, S 24%", "motion": "bends SO₄ groups"}, {"frequency_cm-1": 617, "symmetry": "Bu (⊥ b)", "relative_intensity": 2, "raman_active": false, "kinetic_energy": "O 75%, S 22%", "motion": "bends SO₄ groups"}, {"frequency_cm-1": 624, "symmetry": "Au (∥ b)", "relative_intensity": 2, "raman_active": false, "kinetic_energy": "O 73%, S 23%", "motion": "bends SO₄ groups"}, {"frequency_cm-1": 624, "symmetry": "Ag", "relative_intensity": null, "raman_active": true, "kinetic_energy": "O 72%, S 24%", "motion": "bends SO₄ groups"}, {"frequency_cm-1": 649, "symmetry": "Bu (⊥ b)", "relative_intensity": 11, "raman_active": false, "kinetic_energy": "O 77%, S 21%", "motion": "bends SO₄ groups"}, {"frequency_cm-1": 658, "symmetry": "Ag", "relative_intensity": null, "raman_active": true, "kinetic_energy": "O 80%, S 20%", "motion": "bends SO₄ groups"}, {"frequency_cm-1": 660, "symmetry": "Au (∥ b)", "relative_intensity": 1, "raman_active": false, "kinetic_energy": "O 79%, S 19%", "motion": "bends SO₄ groups"}, {"frequency_cm-1": 667, "symmetry": "Bg", "relative_intensity": null, "raman_active": true, "kinetic_energy": "O 80%, S 17%", "motion": "bends SO₄ groups"}, {"frequency_cm-1": 996, "symmetry": "Bu (⊥ b)", "relative_intensity": 5, "raman_active": false, "kinetic_energy": "O 98%", "motion": "stretches S–O symmetrically"}, {"frequency_cm-1": 999, "symmetry": "Bg", "relative_intensity": null, "raman_active": true, "kinetic_energy": "O 98%", "motion": "stretches S–O symmetrically"}, {"frequency_cm-1": 1001, "symmetry": "Au (∥ b)", "relative_intensity": 0, "raman_active": false, "kinetic_energy": "O 97%", "motion": "stretches S–O symmetrically"}, {"frequency_cm-1": 1004, "symmetry": "Ag", "relative_intensity": null, "raman_active": true, "kinetic_energy": "O 96%", "motion": "stretches S–O symmetrically"}, {"frequency_cm-1": 1047, "symmetry": "Au (∥ b)", "relative_intensity": 100, "raman_active": false, "kinetic_energy": "O 57%, S 43%", "motion": "stretches S–O antisymmetrically"}, {"frequency_cm-1": 1051, "symmetry": "Bu (⊥ b)", "relative_intensity": 3, "raman_active": false, "kinetic_energy": "O 57%, S 43%", "motion": "stretches S–O antisymmetrically"}, {"frequency_cm-1": 1052, "symmetry": "Ag", "relative_intensity": null, "raman_active": true, "kinetic_energy": "O 61%, S 39%", "motion": "stretches S–O antisymmetrically"}, {"frequency_cm-1": 1058, "symmetry": "Bg", "relative_intensity": null, "raman_active": true, "kinetic_energy": "O 58%, S 42%", "motion": "stretches S–O antisymmetrically"}, {"frequency_cm-1": 1063, "symmetry": "Ag", "relative_intensity": null, "raman_active": true, "kinetic_energy": "O 57%, S 43%", "motion": "stretches S–O antisymmetrically"}, {"frequency_cm-1": 1065, "symmetry": "Au (∥ b)", "relative_intensity": 56, "raman_active": false, "kinetic_energy": "O 59%, S 40%", "motion": "stretches S–O antisymmetrically"}, {"frequency_cm-1": 1091, "symmetry": "Bu (⊥ b)", "relative_intensity": 90, "raman_active": false, "kinetic_energy": "O 61%, S 39%", "motion": "stretches S–O antisymmetrically"}, {"frequency_cm-1": 1104, "symmetry": "Bg", "relative_intensity": null, "raman_active": true, "kinetic_energy": "O 60%, S 39%", "motion": "stretches S–O antisymmetrically"}, {"frequency_cm-1": 1200, "symmetry": "Au (∥ b)", "relative_intensity": 1, "raman_active": false, "kinetic_energy": "O 57%, S 43%", "motion": "stretches S–O antisymmetrically"}, {"frequency_cm-1": 1200, "symmetry": "Bu (⊥ b)", "relative_intensity": 57, "raman_active": false, "kinetic_energy": "O 57%, S 43%", "motion": "stretches S–O antisymmetrically"}, {"frequency_cm-1": 1225, "symmetry": "Ag", "relative_intensity": null, "raman_active": true, "kinetic_energy": "O 57%, S 42%", "motion": "stretches S–O antisymmetrically"}, {"frequency_cm-1": 1259, "symmetry": "Bg", "relative_intensity": null, "raman_active": true, "kinetic_energy": "O 56%, S 44%", "motion": "stretches S–O antisymmetrically"}]}, "structure": {"cell": {"a": 12.795, "b": 6.103, "c": 10.077, "beta": 117.19}, "sites": [["Li", "8f", 0.0445, 0.2313, 0.4947], ["Cu", "8f", 0.1417, 0.0982, 0.8318], ["S", "8f", 0.1707, 0.412, 0.2923], ["O", "8f", 0.0852, 0.4474, 0.1378], ["O", "8f", 0.1402, 0.2188, 0.3577], ["O", "8f", 0.1759, 0.4023, 0.8907], ["O", "8f", 0.209, 0.1224, 0.6935], ["F", "8f", 0.0275, 0.0866, 0.902]], "relaxed_in": "r²SCAN", "starting_structure": "a calculated one from the Materials Project"}, "ground_state": {"method": "r²SCAN", "program": "dft", "energy_above_hull_meV_per_atom": 4, "magnetic_order": "antiferromagnetic"}, "notes_on_the_results": {"notes": ["The second strongest line, at 1091 cm⁻¹, is 90% as strong as the strongest, so a small error could make them change places.", "The Born charges, as means over directions and each element's atoms, are 1.23 for Li, 2.17 for Cu, 3.81 for S, −1.51 for O and −1.17 for F. A line's dipole needn't follow from the mean Born charges, since their principal values run from 1.61 to 2.65 for Cu, from 3.05 to 4.49 for S, from −2.95 to −0.82 for O and from −1.68 to −0.80 for F.", "The remaining notes are on the crystal's structure and ground state.", "Without a U, the gap in r²SCAN of a compound with moments on an open d shell can be several times too narrow."]}, "run_times": {"this_property": ["r²SCAN finite-difference Γ-point phonons with their ground state (64 atoms, 30 k-points, spin-polarised): 2.7 h on 16 vCPUs (AMD EPYC).", "r²SCAN single point with Berry-phase polarisation, 193 runs (64 atoms, 36 k-points, spin-polarised): 40 s to 4.0 min each on 16 vCPUs, summing to 5.5 h.", "HSE06 single point (64 atoms, 8 k-points, spin-polarised): 7.3 min on 16 vCPUs (Intel Xeon).", "HSE06 DFPT permittivity and Born charges with their ground state (64 atoms, 8 k-points, further k-points of its own for the field's response, spin-polarised): 69 min on 32 vCPUs (Intel Xeon).", "Together these used 170 vCPU-hours."]}}